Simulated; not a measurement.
{"formula": "ZnSnSbP", "space_group": "I2_12_12_1", "property": "electronic permittivity and Born charges", "method": {"name": "HSE06 perturbation theory, with the ions held, on the structure from r²SCAN+rVV10", "program": "dft", "known_error": "In our tests of HSE06 on 19 crystals without moments, the electronic permittivity was typically 2% from the measured one, and at worst 35% too low."}, "notes": ["The structure's stability wasn't tested in HSE06.", "The remaining notes are on the crystal's structure and ground state.", "The ground state's two gaps alone don't show whether spin–orbit coupling has inverted the bands.", "With spin–orbit coupling a gap in r²SCAN+rVV10 is usually too narrow, unless the bands are inverted, so it needn't be nearer the real one than the gap without."], "caution": "Some of these results are doubtful; see the notes after them.", "values": {"electronic_permittivity": null, "refractive_index": null, "principal_refractive_indices": null, "birefringence": null, "reflectance_below_the_gap": null, "electronic_polarisability_Å3_per_formula_unit": null, "electronic_permittivity_tensor": null, "born_charges_e": null}, "structure": {"cell": {"a": 5.919, "b": 5.958, "c": 12.005}, "sites": [["Zn", "4c", 0, 0.25, 0.1041], ["Sn", "4c", 0, 0.25, 0.6178], ["Sb", "4a", 0.2104, 0, 0.25], ["P", "4b", 0.25, 0.487, 0]], "relaxed_in": "r²SCAN+rVV10", "starting_structure": "a calculated one from the Open Quantum Materials Database"}, "ground_state": {"method": "r²SCAN+rVV10", "program": "dft", "energy_above_hull_meV_per_atom": 56, "magnetic_order": "none"}, "notes_on_the_results": {"notes": ["The numbers that follow are only as calculated, and are too unsure to count as results. The response to a field didn't converge with the k-points of our usual mesh, and no finer one was run.", "Electronic permittivity ε∞, with the ions held: 11.31 along a, 11.34 along b and 11.34 along c, with a mean of 11.33. Well below the gap and above the vibrations, the mean gives a refractive index of 3.366, and the birefringence is 0.004.", "Born charges in e, as means over directions: Zn +1.78, Sn +2.15 (principal values +1.82, +2.26 and +2.38), Sb −1.49 (principal values −2.18, −1.19 and −1.09), P −2.45 (principal values −2.79, −2.53 and −2.03).", "Where the gap without exact exchange is narrow or closed, as it is here, HSE06's electronic permittivity can be far off.", "Spin–orbit coupling more than halves the gap in r²SCAN+rVV10, so these values, which leave it out, may be far off.", "The remaining notes are on the crystal's structure and ground state.", "In r²SCAN+rVV10, a gap as narrow as this crystal's is often half the real one, or less."]}, "run_times": {"this_property": ["HSE06 single point (8 atoms, 36 k-points): 18 s on 16 vCPUs (AMD EPYC).", "HSE06 DFPT permittivity and Born charges with their ground state (8 atoms, 36 k-points): 17 min on 16 vCPUs (AMD EPYC).", "Together these used 4.7 vCPU-hours."]}}